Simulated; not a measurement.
{"formula": "Cr7C3", "space_group": "Pnma", "property": "a calculation that gave no result", "of": "relaxed structure and ground state", "method": {"name": "r²SCANh", "program": "dft", "in_general": "The crystal is relaxed with density functional theory in a plane-wave PAW code, using r²SCANh, a hybrid of r²SCAN with a tenth of exact exchange, with spin. DFT starts from a learned potential's guess (PET-MAD or PET-OMat) where that lies near the starting structure, and from the starting structure too where the guess goes far. A few collinear magnetic orders are tried wherever a moment survives, and the relaxation keeps the starting symmetry unless such an order lowers it. All this is at 0 K, for perfectly ordered crystals, without zero-point energy, spin–orbit coupling, a Hubbard U or long-range dispersion forces. Here r²SCAN relaxes each crystal first and searches its magnetic orders. r²SCANh then relaxes it again on a coarser k-mesh, and its energy is corrected to the usual mesh by the change that r²SCAN shows between the two. That leaves an error of about 2 meV per atom in an insulator, and up to 20 in a metal. Where both functionals give a crystal no moments and a gap of over 0.15 eV, and r²SCAN shows that the coarser mesh displaces its structure, that is corrected in the same way."}, "notes": ["Its times may leave out other runs that it had begun."], "structure": {"relaxed_in": null, "starting_structure": "a measured one from the Crystallography Open Database", "before_relaxation": {"space_group": "Pnma", "cell": {"a": 4.526, "b": 7.01, "c": 12.142}, "sites": [["Cr", "4c", 0.057, 0.25, 0.126], ["Cr", "4c", 0.25, 0.25, 0.706], ["Cr", "4c", 0.261, 0.25, 0.916], ["Cr", "8d", 0.056, 0.064, 0.311], ["Cr", "8d", 0.25, 0.065, 0.521], ["C", "4c", 0.459, 0.25, 0.062], ["C", "8d", 0.028, 0.029, 0.842]]}}, "notes_on_the_results": {"notes": ["It was stopped before it finished."]}, "run_times": {"this_calculation": ["The learned potential PET-OMat, first guess at the structure, which DFT may not use (40 atoms): 16 s on 4 vCPUs (AMD EPYC).", "r²SCAN single point, 18 runs (40 atoms, spin-polarised): from 7.0 min to 82 min (both of those: 120 k-points, light settings) on 4 vCPUs, summing to 13 h.", "r²SCAN single point, 40 runs (spin-polarised, light settings): from 3.9 min (40 atoms, 80 k-points) to 30 min (80 atoms, 60 k-points) on 32 vCPUs, summing to 6.2 h.", "r²SCAN single point, 16 runs (40 atoms, spin-polarised, light settings): from 2.2 min (108 k-points) to 36 min (120 k-points) on 16 vCPUs, summing to 2.8 h.", "r²SCAN single point, 19 runs (spin-polarised, light settings): from 24 s to 7.6 min (both of those: 40 atoms, 120 k-points) on one H100 GPU, summing to 50 min.", "r²SCAN relaxation, 5 runs (spin-polarised): from 8 s (40 atoms, 112 k-points, 6 steps) to 15 s (40 atoms, 112 k-points, 10 steps) on one H100 GPU, summing to 59 s.", "r²SCAN relaxation, 3 runs (40 atoms, spin-polarised): from 4.5 min (96 k-points, 10 steps) to 8.3 min (120 k-points, 17 steps) on 16 vCPUs, summing to 18 min.", "r²SCAN single point, 11 runs (40 atoms): from 48 s (120 k-points, light settings) to 13 min (120 k-points, spin-polarised, light settings) on 4 vCPUs, summing to 53 min.", "r²SCAN single point, 12 runs (spin-polarised): from 58 s to 9.1 min (both of those: 40 atoms, 120 k-points, light settings) on 16 vCPUs, summing to 34 min.", "r²SCAN single point, 3 runs (40 atoms, spin-polarised): from 6 s (240 k-points) to 9 s (120 k-points, light settings) on one H100 GPU, summing to 23 s.", "r²SCAN single point, with its SCF unconverged, 14 runs (spin-polarised, light settings): from 13 min to 36 min (both of those: 40 atoms, 120 k-points) on 16 vCPUs, summing to 4.9 h.", "r²SCAN single point, with its SCF unconverged, 12 runs (40 atoms, spin-polarised, light settings): from 13 min (80 k-points) to 99 min (120 k-points) on 4 vCPUs, summing to 9.5 h.", "r²SCANh single point, 3 runs (40 atoms, 54 k-points, spin-polarised): 1.8 to 3.7 h each on 32 vCPUs, summing to 7.3 h.", "r²SCANh single point, with its SCF unconverged, 2 runs (40 atoms, 54 k-points, spin-polarised): 6.1 to 10 min each on 32 vCPUs (AMD EPYC).", "r²SCANh relaxation, unfinished (40 atoms, 54 k-points, spin-polarised): 10 h on 32 vCPUs (Intel Xeon).", "Together these used 991 vCPU-hours and 52 min of an H100."]}}